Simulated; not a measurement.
{"formula": "WFe4Ir", "space_group": "F-43m", "property": "magnetocrystalline anisotropy and orbital moments", "method": {"name": "r²SCAN with spin–orbit coupling, by second variation with a local stand-in for r²SCAN's exchange–correlation kernel in the spins' response", "program": "dft", "known_error": "We haven't tested its orbital moments against measurements."}, "notes": ["Orbital moments are means over a site's atoms, within atomic spheres, in second variation, and positive where parallel to the atom's spin.", "The finest k-mesh has 512 points, with 53 empty bands and a smearing of 0.1 eV.", "The remaining notes are on the crystal's structure and ground state.", "r²SCAN puts the magnetic metals Cr, Fe and Co too low in energy beside many of their compounds, so one that has been made can seem unstable, most of all where that element is among its competing phases.", "The magnetic orders were compared without spin–orbit coupling, which is strong on W, and can change which is lowest.", "r²SCAN can give a metal moments that are too large, or that the real one lacks, and can choose the wrong order."], "values": {"anisotropy_constant_MJ_per_m3": null, "spin_magnetisation_T": 1.42, "orbital_moments_μB": {"spins along a": {"W": -0.061, "Fe": 0.108, "Ir": 0.07}}}, "structure": {"cell": {"a": 6.686}, "sites": [["W", "4a", 0, 0, 0], ["Fe", "16e", 0.6256, 0.6256, 0.6256], ["Ir", "4c", 0.25, 0.25, 0.25]], "relaxed_in": "r²SCAN", "starting_structure": "a calculated one from the Alexandria database"}, "ground_state": {"method": "r²SCAN", "program": "dft", "energy_above_hull_meV_per_atom": 149, "magnetic_order": "ferrimagnetic"}, "notes_on_the_results": {"notes": ["Spin–orbit coupling is added to the collinear state by second variation. In r²SCAN the spin moments within atomic spheres are W −0.73, Fe 2.51, Ir 0.34 μB.", "The crystal and its order are cubic, so to second order in the coupling no direction is favoured. The fourth-order constant that is left isn't calculated. In a metal it is usually some hundredths of a MJ/m³, but can be much more where an atom has a large orbital moment."]}, "run_times": {"this_property": ["r²SCAN single point with force-theorem magnetic anisotropy (6 atoms, 8×8×8 k-mesh, spin-polarised): 41 s on 4 vCPUs (AMD EPYC)."]}}